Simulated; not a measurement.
{"formula": "C12H17ClO3", "space_group": "P-1", "property": "relaxed structure and formation energy", "method": {"name": "r²SCAN+rVV10", "program": "dft", "known_error": "On molecular and organic crystals with hydrogen in our tests, none with a Hubbard U, it put 14 formation energies 0.1 eV per atom below their measured enthalpies, and made volumes 5% too small, on average. Its competing phases and elements may have used any of our builds. Put on one zero, their energies agreed within 0.13 meV per atom in nine of ten, but about one magnetic run in fifty ended in another state."}, "notes": ["The hull is built from a list of measured and predicted phases of these elements, in the same method. Most of those were relaxed by a learned potential and then loosely by DFT, which in a few left the potential's cell as it was.", "The formation energy leaves out zero-point energy, which matters with so much hydrogen.", "The cohesive energy is relative to free atoms, and not to free molecules.", "An organic compound can lie far above the hull and still keep, since its bonds change only over high barriers.", "The groups are judged by their atoms' distances, and leave out bonds to metals.", "A label such as C1 counts that element's sites, in the structure's order.", "The formation energy is relative to graphite, H₂ molecules, O₂ molecules and Cl₂ molecules.", "Our list of phases has no other structure of this formula, so none was compared.", "In a crystal of molecules, the gap in r²SCAN+rVV10 was typically 35 to 45% narrower than by G₀W₀ in our tests."], "values": {"formation_energy_eV_per_atom": -0.293, "energy_above_hull_meV_per_atom": 150, "cohesive_energy_eV_per_atom": 4.6, "band_gap_eV": 3.93, "gap_is_direct": false, "least_direct_gap_eV": 3.94, "density_g_per_cm3": 1.46, "volume_Å3_per_atom": 8.44, "magnetic_order": "none", "covalent_groups_of_non_metals_per_formula_unit": {"C12H17ClO3": 1}, "dimensions_of_bonding": 0, "is_polar": false, "nearest_neighbours_Å": {"H–O": 0.97, "C–H": 1.09, "C–O": 1.21, "C–C": 1.49, "C–Cl": 1.83}, "neighbours": {"C1": "1 H at 1.09 Å, 2 C at 1.51 and 1.52 Å (C–C–C 111°) and 1 Cl at 1.83 Å", "C2, C6, C11 and C12": "2 H at 1.09 to 1.10 Å (106 to 108° apart) and 2 C at 1.51 to 1.55 Å (C–C–C 105 to 114°)", "C3": "4 C (2 at 1.52 and 2 at 1.54 Å)", "C4 and C9": "1 O at 1.21 to 1.22 Å and 2 C at 1.49 to 1.52 Å", "C5": "1 H at 1.10 Å and 3 C (2 at 1.52 and 1 at 1.56 Å)", "C7 and C10": "3 H at 1.09 to 1.10 Å and 1 C at 1.49 to 1.54 Å", "C8": "1 O at 1.41 Å and 3 C (1 at 1.54, 1 at 1.55 and 1 at 1.56 Å)", "H1, H2, H3, H4, H5, H6, H7, H8, H9, H10, H11, H12, H14, H15, H16 and H17": "1 C at 1.09 to 1.10 Å", "H13": "1 O at 0.97 Å, facing 1 O at 1.93 Å (O–H···O 137°)", "O1 and O3": "1 C at 1.21 to 1.22 Å", "O2": "1 H at 0.97 Å and 1 C at 1.41 Å", "Cl": "1 C at 1.83 Å"}, "lowest_mixture_of_other_formulas": [{"formula": "CH4", "space_group": "I-43m", "share_of_atoms": 0.379, "formation_energy_eV_per_atom": -0.258, "structure_is_from": "the Materials Project"}, {"formula": "(H3O)Cl·2H2O", "space_group": "Cc", "share_of_atoms": 0.333, "formation_energy_eV_per_atom": -1.036, "structure_is_from": "the Materials Project"}, {"formula": "C", "share_of_atoms": 0.288}], "energy_above_that_mixture_meV_per_atom": 150}, "structure": {"cell": {"a": 7.285, "b": 8.315, "c": 10.743, "alpha": 112.79, "beta": 89.68, "gamma": 110.12}, "sites": [["C", "2i", 0.0496, 0.1481, 0.1965], ["C", "2i", 0.085, 0.8472, 0.1632], ["C", "2i", 0.1228, 0.2269, 0.8043], ["C", "2i", 0.1335, 0.2092, 0.6586], ["C", "2i", 0.1438, 0.908, 0.7482], ["C", "2i", 0.1842, 0.0609, 0.228], ["C", "2i", 0.2175, 0.4397, 0.8936], ["C", "2i", 0.2573, 0.1255, 0.8202], ["C", "2i", 0.2754, 0.8083, 0.7653], ["C", "2i", 0.3062, 0.6668, 0.6385], ["C", "2i", 0.3274, 0.1887, 0.6181], ["C", "2i", 0.4272, 0.182, 0.7401], ["H", "2i", 0.0249, 0.1136, 0.088], ["H", "2i", 0.0783, 0.7957, 0.0523], ["H", "2i", 0.1066, 0.8688, 0.6391], ["H", "2i", 0.1217, 0.5074, 0.8763], ["H", "2i", 0.1743, 0.7852, 0.1967], ["H", "2i", 0.1655, 0.5479, 0.5935], ["H", "2i", 0.2171, 0.1135, 0.339], ["H", "2i", 0.2299, 0.4612, 1.0005], ["H", "2i", 0.2908, 0.0593, 0.5252], ["H", "2i", 0.3226, 0.1044, 0.1886], ["H", "2i", 0.3447, 0.7252, 0.5623], ["H", "2i", 0.3645, 0.5074, 0.8732], ["H", "2i", 0.3814, 0.1052, 0.9707], ["H", "2i", 0.4187, 0.6186, 0.66], ["H", "2i", 0.4145, 0.3048, 0.5923], ["H", "2i", 0.466, 0.68, 0.1934], ["H", "2i", 0.5051, 0.0846, 0.7098], ["O", "2i", 0.01, 0.2153, 0.5872], ["O", "2i", 0.3184, 0.1858, 0.96], ["O", "2i", 0.3527, 0.8456, 0.8787], ["Cl", "2i", 0.1728, 0.4037, 0.2725]], "relaxed_in": "r²SCAN+rVV10", "before_relaxation": {"source": "a measured one from the Crystallography Open Database", "space_group": "P-1", "cell": {"a": 7.45, "b": 8.476, "c": 10.93, "alpha": 111.38, "beta": 90.97, "gamma": 110.98}, "sites": [["C", "2i", 0.0489, 0.1451, 0.1986], ["C", "2i", 0.0833, 0.8505, 0.165], ["C", "2i", 0.1222, 0.2284, 0.8061], ["C", "2i", 0.1309, 0.2151, 0.6636], ["C", "2i", 0.1408, 0.9158, 0.7481], ["C", "2i", 0.1823, 0.0598, 0.2291], ["C", "2i", 0.2173, 0.4361, 0.8954], ["C", "2i", 0.2536, 0.1283, 0.8204], ["C", "2i", 0.2693, 0.8157, 0.7612], ["C", "2i", 0.293, 0.6803, 0.6352], ["C", "2i", 0.3219, 0.2018, 0.6261], ["C", "2i", 0.4214, 0.1917, 0.7458], ["H", "2i", 0.0182, 0.1041, 0.0999], ["H", "2i", 0.0769, 0.8097, 0.0672], ["H", "2i", 0.1065, 0.886, 0.6512], ["H", "2i", 0.1347, 0.4972, 0.8803], ["H", "2i", 0.165, 0.7986, 0.1967], ["H", "2i", 0.1678, 0.5759, 0.5941], ["H", "2i", 0.2151, 0.1011, 0.3269], ["H", "2i", 0.2315, 0.4533, 0.9892], ["H", "2i", 0.2976, 0.0903, 0.5444], ["H", "2i", 0.3052, 0.1011, 0.1947], ["H", "2i", 0.3368, 0.7403, 0.5733], ["H", "2i", 0.3461, 0.4897, 0.8733], ["H", "2i", 0.366, 0.117, 0.964], ["H", "2i", 0.39, 0.6363, 0.6557], ["H", "2i", 0.4043, 0.3114, 0.6103], ["H", "2i", 0.4786, 0.6863, 0.1962], ["H", "2i", 0.484, 0.1021, 0.7158], ["O", "2i", 0.0062, 0.2164, 0.5917], ["O", "2i", 0.3155, 0.1826, 0.9581], ["O", "2i", 0.3504, 0.8469, 0.8701], ["Cl", "2i", 0.1712, 0.394, 0.2743]]}}, "measured": ["Measured at 173 K: a = 7.450 Å, b = 8.476 Å, c = 10.930 Å, α = 111.38°, β = 90.97° and γ = 110.98° (Ressault et al., Organic letters, 2012; COD 1503550). The relaxed volume is 5.8% smaller. In the measured cell, the relaxed fractional coordinates put every atom but H within 0.19 Å of its measured place, and every H within 0.32 Å. A measured place of H is often rough, above all where it was found with X-rays, which hardly see H and put it too near the atom that it is bonded to."], "notes_on_the_results": {"notes": ["DFT reaches this structure both by itself and after a learned potential has taken the relaxation's first steps. No distortion of lower symmetry was looked for, except any that an order of spins or orbitals brings, so the crystal may be unstable against one.", "Its volume ends 6% smaller than in the measured structure from which it began. The calculation leaves out thermal and zero-point expansion.", "The strongest bonds, judged by their lengths, form separate C₁₂H₁₇O₃Cl groups, and the shortest contact between those is H–H at 2.01 Å. Between atoms other than H it is O–O at 3.01 Å.", "No moments survive from a start with parallel spins.", "The band gap is indirect, from a point near k = (0.33, 0.13, −0.17) to a point near k = (−0.19, 0.31, 0.17). The least direct gap lies at a point near k = (−0.27, 0.4, 0.17). Here k is in the reciprocal axes of the conventional cell."]}, "run_times": {"relaxation_and_ground_state": ["The learned potential PET-MAD, first guess at the structure, which DFT may not use (66 atoms): 27 s on 4 vCPUs (Intel Xeon).", "r²SCAN+rVV10 single point, 2 runs (66 atoms, 18 k-points, spin-polarised): 12 to 14 s each on 16 vCPUs (Intel Xeon).", "r²SCAN+rVV10 relaxation, 5 runs (66 atoms): from 12 s (24 k-points, 2 steps) to 34 s (18 k-points, 14 steps) on 16 vCPUs (Intel Xeon), summing to 1.8 min.", "r²SCAN+rVV10 single point with band energies, 2 runs (66 atoms, 24 k-points): 20 s (bands at 53 k-points) and 32 s (bands at 95 k-points) on 16 vCPUs (Intel Xeon).", "Together these used 51 vCPU-minutes."]}}